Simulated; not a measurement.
{"material": "amorphous SiO₂/largely crystalline HfO₂ with an oxide layer of 50% Dy and 50% La, at 3.6×10¹⁴ cations/cm²", "family": "thinner and thicker dipole layers between amorphous silica and largely crystalline hafnia", "design": {"dopant": "La", "codopant": "Dy", "share": 50, "cations": 4}, "added_cations_1e14_per_cm2": {"Dy": 1.81, "La": 1.81}, "method": "Learned potentials made this structure. NEP89 quenched the two films, and PET-MAD relaxed them, and then, with every mass set to 25 u, melted the middle of the stack at 5000 K, held it at 3200 K for 4.5 ps, cooled it to 1400 K in 9 ps and then to 100 K, and relaxed it. r²SCAN in our DFT code at 500 eV (PAW, Γ point, dipole correction) then relaxed it for up to 12 steps, towards 0.12 eV/Å. Atoms tagged 0 stayed where the potentials put them, and those tagged 2 moved as one body. The undoped stacks' and crystalline oxides' values were calculated beforehand in our DFT code, with the same PAW files. A threshold shift is the vacuum step of a blank, which is the same stack with a layer of HfO₂, less this stack's. The learned potential is poor for open 4f shells, so it melted Y in place of Dy, and only the DFT relaxation tells the two apart. There Dy is trivalent, with its 4f electrons held in the core, so their levels are left out of the gap. The blank's layer has as many cations as this one. What HSE06 adds to the blank is taken from a blank with eight. No cell was tested for whether bonds still join the silica to the hafnia.", "check_against_measurements": "At this dose the method failed its check. With La, Al and Y, mean shifts from the blank were 0.165 V off, where predicting no shift gives 0.166, though the three came out in the measured order. From the stack with no layer, which wasn't the check's zero, they were 0.05 V off. The measured values were interpolated or scaled from other doses, and the other elements and quantities are unchecked at this one. Measured with Dy alone, in other stacks: about −0.25 V from a 1 nm cap, of which an unknown share reached the interface (Van Elshocht et al., Journal of Vacuum Science and Technology B 27, 209, 2009). Measured with La alone, in other stacks: −55 mV for each 10¹⁴/cm² (Suarez-Segovia et al., IEEE Electron Device Letters), and −0.35 V from a cap of unknown dose (Sato et al., VLSI Symposium 2008).", "limits": "There is no silicon channel, gate metal or fixed charge, and the layer was put at the interface by hand. The potentials have no explicit long-range electrostatics. PET-MAD's energies favour large dipoles more than r²SCAN's do, so it probably exaggerates differences between layers. The slab's free faces can set its gap. The melt's height is fixed by an assumed volume for each oxide, which the added thickness mostly repeats.", "note": "This is one small glass. Its step scatters from glass to glass by 0.6 to 1.2 V, depending on the layer, so only the mean of many is a prediction. A state's shares are as our DFT code divides it among the atoms, and another division would give other shares.", "caution": "Some of these results are doubtful; see the notes after them.", "zero_of_the_shifts": "The blank only adds HfO₂ to HfO₂, which should shift nothing, yet its vacuum step lies 0.21 ± 0.05 V from that of the stack with no layer, for an unknown cause. So the zero of these shifts is unsure by about that much, and those from the blank were mostly more negative than the measured ones.", "threshold_shift_of_all_cells_V": {"mean": -0.312, "standard_error": 0.072, "cells": 128, "mean_from_the_stack_with_no_layer": -0.099}, "r2SCAN": {"vacuum_step_hafnia_less_silica_eV": 0.254, "slab_gap_eV": 3.572, "highest_filled_state_shares": {"O": 0.94, "Si": 0.0, "Hf": 0.06, "Dy": 0.0, "La": 0.0}, "lowest_empty_state_shares": {"O": 0.7, "Si": 0.26, "Hf": 0.03, "Dy": 0.01, "La": 0.01}, "threshold_shift_V": -2.148, "largest_force_left_eV_per_angstrom": 0.018, "dopants": {"Dy": {"effective_coordination_number": 5.49, "oxygen_bond_angstrom": 2.281, "share_of_its_oxygens_on_Si": 0.42, "share_of_its_oxygens_on_Hf": 0.75}, "La": {"effective_coordination_number": 3.93, "oxygen_bond_angstrom": 2.332, "share_of_its_oxygens_on_Si": 0.0, "share_of_its_oxygens_on_Hf": 0.89}}, "Si_O_Si_bridges": 46, "oxygens_on_one_Si": 4, "O_O_bonds": 0}, "structure_from_the_learned_potentials": {"cell_angstrom": [10.5, 10.5, 28.0], "elements": "O O O Si O Si O Si O O O Si Si O Si O Si O O Si O O O Si Si O O O Si Si O Si O Si O Si O Si O Si O O Si O Si O O O O Si O O O O O O O O O O Si O Si O Si O O O O O Si O O O O O Hf O Hf Hf Hf Hf O O O O Hf O O Hf O O Hf O O Hf O O Hf O O O Hf O O O O Hf O Hf Hf O O O Hf O Hf O Hf O Hf O O Hf O O O O O O O O O O Hf Hf O Hf O Hf O O Hf O O O O Dy O La La Dy O O", "tags": "0001011001011100000101101101110001101010100110110100101011000011010100011111211122112121222222122211211121212212221112121112222121121121221221121111111111", "positions_angstrom": [[5.747, 2.725, 7.743], [1.735, 3.892, 5.775], [0.318, 4.396, 7.921], [6.26, 3.045, 9.241], [6.294, 5.914, 7.604], [3.735, 4.47, 10.568], [2.687, 4.745, 9.369], [0.259, 4.372, 6.294], [9.318, 0.576, 5.513], [8.982, 5.348, 13.868], [5.131, 6.697, 5.508], [9.796, 8.735, 11.482], [1.084, 4.952, 9.229], [0.519, 2.228, 12.316], [8.843, 1.992, 6.173], [10.344, 5.91, 5.891], [7.461, 5.685, 8.706], [9.013, 8.357, 6.153], [1.593, 8.544, 7.877], [6.686, 8.845, 11.136], [6.5, 4.325, 5.553], [5.682, 8.918, 9.854], [9.944, 10.183, 12.285], [5.953, 2.95, 6.154], [1.491, 8.064, 9.413], [0.102, 4.194, 16.391], [3.918, 0.04, 8.74], [0.434, 4.079, 10.448], [10.331, 6.133, 13.4], [4.243, 8.943, 9.095], [9.634, 3.344, 5.683], [9.035, 6.769, 6.355], [1.346, 0.962, 8.546], [1.169, 3.729, 11.851], [6.508, 5.092, 12.671], [6.416, 5.857, 5.974], [0.408, 8.857, 10.313], [2.049, 9.017, 6.395], [6.678, 1.812, 10.222], [10.226, 0.905, 8.576], [7.008, 6.267, 10.154], [4.352, 7.884, 7.846], [3.193, 3.701, 6.503], [0.933, 6.544, 9.437], [6.071, 6.084, 11.506], [0.735, 9.336, 5.537], [2.99, 8.371, 9.999], [4.487, 5.805, 11.112], [9.304, 1.963, 7.742], [6.793, 1.352, 11.785], [8.743, 6.346, 7.928], [9.842, 10.011, 7.85], [8.368, 1.826, 12.173], [4.4, 3.028, 5.59], [8.292, 8.663, 10.858], [3.531, 5.275, 6.984], [4.957, 3.587, 10.025], [2.791, 3.684, 11.679], [7.236, 1.981, 5.838], [2.794, 10.474, 6.502], [9.833, 9.723, 6.25], [7.792, 6.409, 5.4], [9.82, 1.203, 11.711], [4.136, 7.897, 16.766], [3.943, 6.858, 6.61], [9.814, 1.12, 10.117], [7.516, 4.09, 9.022], [0.345, 6.714, 14.835], [2.828, 7.73, 5.797], [3.059, 2.506, 7.625], [2.815, 0.906, 7.855], [6.583, 10.264, 11.9], [5.566, 3.117, 18.979], [0.943, 1.511, 16.723], [9.448, 6.198, 17.924], [6.156, 7.636, 12.108], [0.507, 5.785, 22.17], [4.425, 2.536, 16.753], [6.152, 3.871, 17.235], [1.031, 10.283, 18.065], [2.258, 8.45, 21.065], [7.506, 5.786, 22.17], [9.62, 0.562, 18.18], [9.307, 3.19, 18.933], [7.507, 7.038, 20.586], [3.117, 0.108, 17.737], [9.256, 8.449, 21.068], [6.303, 5.717, 18.281], [7.504, 4.314, 20.782], [5.753, 3.198, 21.072], [0.505, 9.564, 20.782], [9.255, 4.638, 22.597], [7.508, 0.534, 22.176], [7.504, 1.788, 20.594], [2.738, 2.353, 14.554], [0.506, 0.533, 22.176], [5.761, 9.886, 22.597], [2.256, 4.636, 22.6], [7.65, 0.546, 18.671], [2.456, 2.99, 18.865], [7.509, 9.567, 20.779], [5.626, 8.116, 18.885], [4.343, 6.567, 18.331], [7.592, 6.93, 16.202], [5.751, 1.83, 22.548], [1.984, 8.662, 19.055], [2.254, 7.078, 22.538], [7.615, 7.42, 18.21], [5.756, 7.081, 22.54], [4.005, 5.786, 22.168], [4.69, 1.93, 14.808], [4.003, 4.313, 20.78], [9.254, 9.885, 22.6], [9.258, 1.828, 22.548], [0.61, 7.208, 18.526], [7.419, 1.942, 17.308], [0.95, 1.371, 14.733], [2.253, 1.826, 22.551], [9.24, 5.723, 16.009], [5.753, 4.64, 22.594], [9.469, 2.573, 17.145], [0.686, 8.665, 16.977], [1.48, 10.054, 14.503], [2.254, 3.196, 21.075], [0.506, 7.037, 20.585], [4.006, 7.038, 20.585], [2.258, 9.884, 22.595], [5.057, 0.122, 15.513], [9.258, 7.079, 22.542], [9.286, 8.4, 19.021], [7.206, 9.408, 17.478], [0.506, 1.786, 20.593], [8.041, 4.117, 16.238], [5.868, 3.608, 15.059], [9.254, 3.198, 21.074], [5.116, 9.622, 17.261], [4.003, 1.787, 20.593], [5.759, 8.45, 21.066], [4.467, 5.163, 16.782], [4.008, 0.533, 22.175], [4.011, 9.566, 20.782], [5.575, 0.396, 18.76], [4.01, 1.742, 18.581], [0.506, 4.313, 20.783], [10.106, 7.403, 12.38], [3.446, 6.842, 14.254], [0.818, 4.947, 12.851], [7.799, 3.402, 13.985], [5.98, 2.019, 13.005], [5.37, 6.277, 14.757], [2.316, 4.016, 16.81], [2.117, 8.155, 15.271], [2.249, 6.088, 18.093], [9.518, 2.056, 14.821]]}, "structure_after_r2SCAN": {"cell_angstrom": [10.5, 10.5, 28.0], "elements": "O O O Si O Si O Si O O O Si Si O Si O Si O O Si O O O Si Si O O O Si Si O Si O Si O Si O Si O Si O O Si O Si O O O O Si O O O O O O O O O O Si O Si O Si O O O O O Si O O O O O Hf O Hf Hf Hf Hf O O O O Hf O O Hf O O Hf O O Hf O O Hf O O O Hf O O O O Hf O Hf Hf O O O Hf O Hf O Hf O Hf O O Hf O O O O O O O O O O Hf Hf O Hf O Hf O O Hf O O O O Dy O La La Dy O O", "tags": "0001011001011100000101101101110001101010100110110100101011000011010100011111211122112121222222122211211121212212221112121112222121121121221221121111111111", "positions_angstrom": [[5.747, 2.725, 7.743], [1.735, 3.892, 5.775], [0.318, 4.396, 7.921], [6.235, 3.078, 9.241], [6.294, 5.914, 7.604], [3.727, 4.58, 10.523], [2.661, 4.841, 9.333], [0.259, 4.372, 6.294], [9.318, 0.576, 5.513], [8.985, 5.619, 13.739], [5.131, 6.697, 5.508], [9.796, 8.884, 11.419], [1.052, 5.02, 9.226], [0.494, 2.364, 12.282], [8.843, 1.992, 6.173], [10.344, 5.91, 5.891], [7.461, 5.685, 8.706], [9.013, 8.357, 6.153], [1.593, 8.544, 7.877], [6.687, 8.972, 11.116], [6.5, 4.325, 5.553], [5.69, 8.985, 9.827], [9.914, 10.308, 12.251], [5.953, 2.95, 6.154], [1.478, 8.114, 9.422], [-0.008, 4.629, 16.266], [3.918, 0.04, 8.74], [0.412, 4.183, 10.458], [10.376, 6.333, 13.328], [4.241, 8.95, 9.097], [9.634, 3.344, 5.683], [9.035, 6.769, 6.355], [1.346, 0.962, 8.546], [1.172, 3.861, 11.858], [6.525, 5.208, 12.571], [6.416, 5.857, 5.974], [0.409, 9.001, 10.244], [2.049, 9.017, 6.395], [6.624, 1.84, 10.202], [10.226, 0.905, 8.576], [7.021, 6.344, 10.104], [4.352, 7.884, 7.846], [3.193, 3.701, 6.503], [0.87, 6.612, 9.432], [6.069, 6.197, 11.437], [0.735, 9.336, 5.537], [2.987, 8.379, 9.997], [4.489, 5.923, 11.028], [9.304, 1.963, 7.742], [6.768, 1.465, 11.789], [8.743, 6.346, 7.928], [9.842, 10.011, 7.85], [8.34, 1.954, 12.128], [4.4, 3.028, 5.59], [8.285, 8.796, 10.806], [3.531, 5.275, 6.984], [4.934, 3.681, 9.971], [2.792, 3.803, 11.638], [7.236, 1.981, 5.838], [2.794, 10.474, 6.502], [9.833, 9.723, 6.25], [7.792, 6.409, 5.4], [9.792, 1.332, 11.694], [4.04, 8.351, 16.586], [3.943, 6.858, 6.61], [9.819, 1.201, 10.099], [7.516, 4.09, 9.022], [0.36, 7.01, 14.73], [2.828, 7.73, 5.797], [3.059, 2.506, 7.625], [2.815, 0.906, 7.855], [6.566, 10.37, 11.912], [5.459, 3.599, 18.797], [0.879, 1.949, 16.623], [9.331, 6.685, 17.748], [6.154, 7.742, 12.055], [0.413, 6.298, 21.985], [4.306, 2.981, 16.583], [6.055, 4.312, 17.064], [0.908, 10.737, 17.95], [2.164, 8.963, 20.88], [7.412, 6.299, 21.985], [9.506, 1.046, 18.027], [9.186, 3.695, 18.759], [7.413, 7.552, 20.401], [3.011, 0.561, 17.603], [9.162, 8.962, 20.883], [6.208, 6.204, 18.083], [7.41, 4.828, 20.597], [5.659, 3.712, 20.887], [0.411, 10.078, 20.597], [9.161, 5.151, 22.412], [7.414, 1.047, 21.991], [7.41, 2.301, 20.409], [2.619, 2.796, 14.402], [0.412, 1.046, 21.991], [5.667, 10.4, 22.412], [2.162, 5.149, 22.415], [7.533, 1.021, 18.522], [2.372, 3.5, 18.68], [7.415, 10.08, 20.594], [5.515, 8.592, 18.699], [4.253, 7.032, 18.166], [7.503, 7.383, 15.997], [5.657, 2.344, 22.363], [1.886, 9.119, 18.876], [2.16, 7.592, 22.353], [7.528, 7.908, 18.016], [5.662, 7.594, 22.355], [3.911, 6.299, 21.983], [4.57, 2.337, 14.67], [3.909, 4.826, 20.595], [9.16, 10.398, 22.415], [9.164, 2.342, 22.363], [0.506, 7.677, 18.348], [7.317, 2.401, 17.138], [0.893, 1.744, 14.657], [2.16, 2.339, 22.366], [9.135, 6.14, 15.86], [5.66, 5.153, 22.409], [9.377, 3.006, 17.012], [0.569, 9.14, 16.815], [1.486, 10.452, 14.382], [2.16, 3.709, 20.89], [0.412, 7.551, 20.4], [3.912, 7.552, 20.4], [2.165, 10.397, 22.41], [4.956, 0.546, 15.365], [9.164, 7.592, 22.357], [9.202, 8.9, 18.83], [7.1, 9.881, 17.313], [0.412, 2.299, 20.408], [7.939, 4.551, 16.063], [5.78, 3.969, 14.9], [9.16, 3.711, 20.889], [5.003, 10.086, 17.129], [3.909, 2.3, 20.408], [5.665, 8.963, 20.881], [4.382, 5.618, 16.601], [3.914, 1.046, 21.99], [3.917, 10.079, 20.596], [5.472, 0.884, 18.597], [3.892, 2.217, 18.414], [0.412, 4.826, 20.598], [10.165, 7.546, 12.252], [3.383, 7.284, 14.064], [0.856, 5.106, 12.836], [7.734, 3.712, 13.901], [5.923, 2.215, 12.92], [5.29, 6.709, 14.628], [2.217, 4.489, 16.615], [2.071, 8.558, 15.19], [2.151, 6.591, 17.849], [9.466, 2.424, 14.706]]}, "notes_on_the_results": {"known_limit": "Where our DFT code holds a lanthanide's 4f shell in the core, it uses pslibrary's PAW files with an added f projector. That projector was set by agreement with VASP, so a repeat in VASP isn't wholly independent. "}, "run_times": ["melt and quench of 2 cells with the learned potential PET-MAD, 64 runs (154 atoms): 1,974 to 5,751 s each on 4 vCPUs (AMD EPYC, Intel Xeon).", "r²SCAN relaxation in our DFT code, 128 runs (154 atoms): 101 to 719 s each on 16 vCPUs (AMD EPYC, Intel Xeon).", "HSE06 single point in our DFT code, 4 runs (154 atoms): 476 to 935 s each on 16 vCPUs (AMD EPYC, Intel Xeon)."]}